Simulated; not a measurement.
{"formula": "Y12Co6Si", "space_group": "Im-3", "property": "magnetic moments under pressure", "method": {"name": "r²SCAN, from cells of slightly less and more volume with the shape and atoms relaxed, at 0 K", "program": "dft", "known_error": "In our tests of r²SCAN on three strongly magnetic metals, the net moment's fall with pressure was within 12% of the measured one in two of them, but three times too small in YFe₂, and in 29 crystals whose d ln m/d ln V was 1 or more, another meta-GGA found no magnetic order in half, and typically differed by a factor of two in the rest."}, "notes": ["The remaining notes are on the crystal's structure and ground state.", "r²SCAN puts the magnetic metals Cr, Fe and Co too low in energy beside many of their compounds, so one that has been made can seem unstable, most of all where that element is among its competing phases.", "r²SCAN can give a metal moments that are too large, or that the real one lacks, and can choose the wrong order."], "structure": {"cell": {"a": 9.648}, "sites": [["Y", "24g", 0, 0.1926, 0.2995], ["Co", "12e", 0.1116, 0, 0.5], ["Si", "2a", 0, 0, 0]], "relaxed_in": "r²SCAN", "starting_structure": "a calculated one from the Alexandria database"}, "values": {"log_moment_slope_with_log_volume": 2.83, "hydrostatic_bulk_modulus_GPa": 55.6}, "ground_state": {"method": "r²SCAN", "program": "dft", "energy_above_hull_meV_per_atom": 47, "magnetic_order": "ferrimagnetic"}, "notes_on_the_results": {"notes": ["With 2% less and more volume (steps of 0.02 in ln V), and the shape and atoms relaxed, in the same magnetic order, the pressure changes by +1.16 and −1.06 GPa, which is a bulk modulus of 55.6 GPa.", "The integral of the spin density's size, which is 0.59 μB per atom, changes by −5.87% when squeezed and by +5.47% when stretched, so d ln m/d ln V is 2.83. The net moment changes by −0.082 and +0.130 μB per formula unit."]}, "run_times": {"this_property": ["r²SCAN relaxation in a fixed cell, 3 runs (19 atoms, 6×6×6 k-mesh, spin-polarised, 3 steps): 35 to 40 s each on 16 vCPUs (AMD EPYC), summing to 1.9 min."]}}